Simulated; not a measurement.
{"formula": "Ca3LaPt2", "space_group": "Pmc2_1", "property": "optical response and colour of a metal", "method": {"name": "r²SCAN", "program": "dft", "known_error": "In our tests on 21 metals, its reflectance near 633 nm missed the measured one by 4 percentage points in the median, but by 19 to 28 in copper, TiN and AuAl₂, and in an earlier test by 38 in VN."}, "notes": ["The spectrum is that of independent particles, without local fields or spin–orbit coupling. The free electrons' damping isn't calculated, but taken as 0.1 eV. The transitions between bands are smeared by 0.1 eV, and their lifetimes, which would smooth peaks and dips, are left out.", "A reflectance is a flat surface's at normal incidence, and the colour is that of its mirror reflection in daylight. They and ε are means over polarisations. The film is free-standing and has that mean ε, and the sunlight is AM1.5G. The sphere is far smaller than the wavelength, and a value for a range is a mean over photon energy. The dip is the lowest clear local minimum from 390 to 750 nm, and its place is only rough.", "r²SCAN misplaces the f levels of La, so the transitions from or to them are unreliable.", "The lowest plasmon is taken as the first energy at which ε₁ rises through zero with an ε₂ under 2, or under 5 if that zero is sharp. The strongest peak of energy loss can lie far higher. Over 8 eV ε₁ often grazes zero, so the plasmon can be many eV wide, and another zero could have counted. Its energy hasn't been tested against measurement."], "structure": {"cell": {"a": 4.558, "b": 9.327, "c": 7.594}, "sites": [["Ca", "2a", 0, 0.0857, 0], ["Ca", "2a", 0, 0.3123, 0.3812], ["Ca", "2b", 0.5, 0.1709, 0.6644], ["La", "2b", 0.5, 0.4148, 0.0376], ["Pt", "2a", 0, 0.3698, 0.7721], ["Pt", "2b", 0.5, 0.1466, 0.2571]], "relaxed_in": "r²SCAN", "starting_structure": "a calculated one from the Alexandria database"}, "values": {"unscreened_plasma_energy_of_free_electrons_eV": 2.08, "least_unscreened_plasma_energy_over_polarisations_eV": 1.87, "polarisation_of_plasmon_and_onset": "along a", "lowest_plasmon_eV": 10.45, "interband_onset_eV": null, "reflectance_percent": {"450 nm": 29, "550 nm": 57, "633 nm": 62, "650 nm": 63}, "permittivity_at_633_nm": {"ε1": -8.1, "ε2": 13}, "dip_in_reflectance": {"wavelength_nm": 430, "reflectance_percent": 22}, "interband_ε2": {"0.5 eV": 72, "0.75 eV": 44, "1 eV": 34, "1.25 eV": 25, "1.5 eV": 21, "2 eV": 12, "3 eV": 5.0, "5 eV": 7.4}, "plasmonic_quality_−ε1/ε2_at_633_nm": 0.65, "colour_CIELAB": {"L*": 80, "a*": -6, "b*": 28, "C*": 29}, "sunlight_absorbed_by_an_opaque_piece_percent": 43, "daylight_through_a_10_nm_film_percent": 44, "width_of_hyperbolic_range_eV": 0.0, "absorption_of_a_small_sphere_in_water_um2_per_um3": {"400 to 700 nm": 31, "700 to 1350 nm": 6.1}, "mean_interband_ε2_from_800_to_2500_nm": 37}, "ground_state": {"method": "r²SCAN", "program": "dft", "energy_above_hull_meV_per_atom": 47, "magnetic_order": "none"}, "notes_on_the_results": {"notes": ["The free electrons' plasma energy is 2.08 eV (2.2 along a, 1.9 along b and 2.1 along c). The plasmon is given for light polarised along a, where the crystal conducts best. That polarisation's ε₁ first rises through zero at 2.74 eV, but with an ε₂ of 3.4 that is too damped to count as a plasmon. With such a loss a zero counts only if its width is under a fifth of its energy, and this one's width is 0.55 eV. The lowest zero that is sharp, or has little loss, is the plasmon at 10.45 eV. By axis, the lowest plasmons are: none under 8 eV (a zero at 2.74 eV is too damped) along a, none under 8 eV (a zero at 2.73 eV is too damped) along b and 2.84 eV (a zero at 0.22 eV is too damped) along c.", "Up to 8 eV, the mean ε₂ of the transitions between bands has local peaks of 8.4 at 3.5 eV and 2.9 at 7.6 eV. For light polarised along a, the ε₂ of the transitions between bands is already over 1 at 0.3 eV, the lowest energy that is looked at, so no onset is given. A clear window, in which it stays under 1 just above the plasmon, is looked for only where the plasmon lies under 5 eV.", "At 633 nm, depending on the polarisation, it reflects 66% along a, 62% along b and 60% along c, a contrast of 5 points by the unrounded values.", "Between 0.5 and 5 eV, a small sphere of it in water absorbs with its most prominent peak at 2.55 eV, where its cross-section for each volume is 54 μm² per μm³ and ε is −2.4 + 3.7i for the polarisation that absorbs most. By 5 eV that cross-section has risen further, to 65. The sphere's plasmon needs ε₁ near −3.5 and a small ε₂.", "From 3.92 eV to 4.92 eV, ε₁ is negative for one polarisation and positive for another, and that is the widest of several such stretches. But to count as hyperbolic it has to be larger in size than ε₂ in both, and no such range is 0.05 eV wide. Within that stretch it comes nearest at 4.08 eV, where ε is 1.5 + 7.0i along a, −0.18 + 7.5i along b and −0.62 + 7.3i along c."]}, "run_times": {"this_property": ["r²SCAN single point with independent-particle optics (12 atoms, 200 k-points, 100-point k-mesh for the optics, 241 bands, k·p interpolation between the k-points): 3.6 min on 4 vCPUs (AMD EPYC)."]}}